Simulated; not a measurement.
{"formula": "NbFeNiAl", "space_group": "F-43m", "property": "relaxed structure and formation energy", "method": {"name": "r²SCAN", "program": "dft", "known_error": "On magnetic metals in our tests, it missed measured formation enthalpies by 0.08 eV per atom and volumes by 2% on average. Its competing phases and elements may have used any of our builds. Put on one zero, their energies agreed within 0.13 meV per atom in nine of ten, but about one magnetic run in fifty ended in another state."}, "notes": ["A learned potential took the relaxation's first steps, and DFT finished it. No distortion of lower symmetry was looked for, except any that an order of spins or orbitals brings, so the crystal may be unstable against one.", "The hull is built from a list of measured and predicted phases of these elements, in the same method. Most of those were relaxed by a learned potential and then loosely by DFT, which in a few left the potential's cell as it was.", "In our tests the cohesive energies of 22 transition metals missed by 0.4 eV per atom on average, and a compound carries its elements' errors in proportion.", "The states at the Fermi level are averaged over about 0.1 eV.", "Our list of phases has no other structure of this formula, so none was compared.", "r²SCAN puts the magnetic metals Cr, Fe and Co too low in energy beside many of their compounds, so one that has been made can seem unstable, most of all where that element is among its competing phases. In our tests, the formation energies of CoSb, Co₂P, Zr₂Co, HfCo₂, FeGe, FeSi and Cr₃Si lay about 0.1 to 0.2 eV per atom above measured ones, but those of Pt's alloys with Cr or Fe (CrPt₃, FePt, FePt₃ and Fe₃Pt) lay about as far below.", "r²SCAN can give a metal moments that are too large, or that the real one lacks, and can choose the wrong order."], "caution": "Some of these results are doubtful; see the notes after them.", "structure": {"cell": {"a": 5.962}, "sites": [["Nb", "4a", 0, 0, 0], ["Fe", "4c", 0.25, 0.25, 0.25], ["Ni", "4d", 0.75, 0.75, 0.75], ["Al", "4b", 0.5, 0.5, 0.5]], "relaxed_in": "r²SCAN", "before_relaxation": {"source": "a calculated one from the Open Quantum Materials Database", "space_group": "F-43m", "cell": {"a": 5.978}, "sites": [["Nb", "4a", 0, 0, 0], ["Fe", "4c", 0.25, 0.25, 0.25], ["Ni", "4d", 0.75, 0.75, 0.75], ["Al", "4b", 0.5, 0.5, 0.5]]}}, "values": {"formation_energy_eV_per_atom": -0.335, "energy_above_hull_meV_per_atom": 39, "cohesive_energy_eV_per_atom": 5.17, "band_gap_eV": 0.0, "states_at_fermi_level_per_eV_per_atom": 0.18, "unenhanced_sommerfeld_coefficient_mJ_per_K2_per_mol_of_atoms": 0.43, "density_g_per_cm3": 7.35, "volume_Å3_per_atom": 13.24, "magnetic_order": "ferromagnetic", "kind_of_order_is_decided_in_this_method": false, "net_moment_μB_per_formula_unit": 2.0, "dimensions_of_bonding": 3, "is_polar": false, "nearest_neighbours_Å": {"Fe–Al": 2.58, "Nb–Fe": 2.58, "Nb–Ni": 2.58}, "neighbours": {"Nb": "4 Fe at 2.58 Å, 4 Ni at 2.58 Å and 6 Al at 2.98 Å", "Fe": "4 Nb at 2.58 Å, 4 Al at 2.58 Å and 6 Ni at 2.98 Å", "Ni": "4 Nb at 2.58 Å, 4 Al at 2.58 Å and 6 Fe at 2.98 Å", "Al": "4 Fe at 2.58 Å, 4 Ni at 2.58 Å and 6 Nb at 2.98 Å"}, "lowest_mixture_of_other_formulas": [{"formula": "NbNiAl", "space_group": "Imma", "share_of_atoms": 0.667, "formation_energy_eV_per_atom": -0.497, "structure_is_from": "Alexandria"}, {"formula": "Fe15Ni", "space_group": "Pm-3m", "share_of_atoms": 0.222, "formation_energy_eV_per_atom": -0.029, "structure_is_by_analogy": true}, {"formula": "Nb2Fe3Al", "space_group": "P6_3/mmc", "share_of_atoms": 0.083, "formation_energy_eV_per_atom": -0.202, "structure_is_from": "Alexandria"}, {"formula": "NiAl", "space_group": "Pm-3m", "share_of_atoms": 0.028, "formation_energy_eV_per_atom": -0.676, "structure_is_from": "the Materials Project"}], "energy_above_that_mixture_meV_per_atom": 39}, "notes_on_the_results": {"notes": ["The formation energy is relative to bcc Nb, ferromagnetic bcc Fe, ferromagnetic fcc Ni and fcc Al.", "The magnetic order is undecided, since the lowest states are too close to rank with confidence.", "It has no gap, as the valence and conduction bands overlap, by at least 0.46 eV."]}, "run_times": {"relaxation_and_ground_state": ["The learned potential PET-OMat, first guess at the structure, which DFT may not use (4 atoms): 11 s on 4 vCPUs (AMD EPYC).", "r²SCAN single point, 16 runs: from 6 s (4 atoms, 1,024 k-points, light settings) to 37 s (8 atoms, 810 k-points, spin-polarised) on 4 vCPUs (AMD EPYC), summing to 4.7 min.", "r²SCAN single point, 3 runs (spin-polarised): from 21 s to 26 s (both of those: 8 atoms, 2,048 k-points) on 16 vCPUs (AMD EPYC), summing to 72 s.", "r²SCAN relaxation (4 atoms, 9×9×9 k-mesh, spin-polarised, 5 steps): 14 s on 4 vCPUs (AMD EPYC).", "r²SCAN relaxation, 5 runs (spin-polarised): from 12 s (8 atoms, 392 k-points, 5 steps) to 20 s (16 atoms, 256 k-points, 5 steps) on 16 vCPUs (AMD EPYC), summing to 78 s.", "r²SCAN single point with band energies, 4 runs (4 atoms, 16×16×16 k-mesh, spin-polarised): from 15 s (bands at 11 k-points) to 20 s (bands at 145 k-points) on 4 vCPUs (AMD EPYC), summing to 68 s.", "r²SCAN single point with band energies (4 atoms, 16×16×16 k-mesh, bands at 414 k-points, spin-polarised): 10 s on 16 vCPUs (AMD EPYC).", "Together these used 68 vCPU-minutes."]}}